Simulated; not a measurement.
{"material": "amorphous Ga₂₁Te₇₉", "family": "infrared chalcogenide glasses", "design": {"base": "Te", "second": "Ga", "second_percent": 21, "third": null, "third_percent": 0, "fourth": null, "fourth_percent": 0}, "nominal_atomic_percent": {"Ga": 21.0, "Te": 79.0}, "method": "One cell of this glass. A learned potential (a NEP) made a melt of about 100 atoms at 1400 K. The DFT code then cooled it on r²SCAN+rVV10's own forces, from 1200 to 300 K at 14 K/ps under 0.3 GPa, at Γ, with large-core PAW datasets, a cutoff of 300 eV, a smearing of 0.15 eV, steps of 12 fs and a loose convergence of the electrons. It then relaxed the atoms and the volume at 0 K, with its usual datasets. One cell's values scatter about the glass's. The load was chosen to bring six trial glasses near their measured densities when a learned potential cooled them. So fast a quench leaves more disorder than a real glass has, and the composition may really crystallise or unmix. The DFT code calculated the cells in r²SCAN+rVV10 at Γ, without spin. A cell counts as relaxed if no force is over 0.15 eV/Å. A learned potential proposes how the ions follow a strain or a field, and directions in which it slides are pinned. That can leave one cell's modulus a fifth too high. The moduli are Voigt's averages, an upper bound. Neighbours are counted within 0.4 Å of the sum of their covalent radii but not across four-membered rings, and their means are over the atoms. The mean bond length averages each kind of bond's median. The formation energy is from the elements' crystals, in the same build and at the same cutoff but on their own k-meshes, with no correction. The electrons' responses are plain r²SCAN's. ε∞ and the Born charges are by perturbation theory, on a shifted 2×2×2 mesh. The spectrum is the DFT code's, of independent electrons on a 2×2×2 mesh, with the empty bands raised by HSE06's shift. Tauc's line is fitted where α is 100,000 to 400,000 per cm. The index is at 1550 nm, from that spectrum alone. The index leaves out the defects' absorption, below the Tauc gap or under 0.25 eV in r²SCAN. From that cut up to the foot of the range of Tauc's fit, or to 0.2 eV above the cut if that is higher, ε₂ is capped by a curve of Tauc's form, (1 − cut/E)², which is scaled to meet the spectrum there, so that ε₂ falls to zero with no step. That shape is a choice. The cut, and the share of ε₂ that the cap keeps, are the whole glass's. A nearly gapless cell's index can be a fifth from the others'.", "check_against_measurements": "None of these values has been checked against measurements.", "atoms_in_the_cell": {"Ga": 22, "Te": 81}, "density_g_per_cm3": 5.468, "youngs_modulus_gpa": null, "mean_coordination": 2.777, "mean_bond_length_angstrom": 2.725, "formation_energy_ev_per_atom": -0.108, "static_dielectric_constant": 27.486, "refractive_index": 3.928, "tauc_gap_ev": 0.841, "bulk_modulus_gpa": null, "shear_modulus_gpa": null, "electronic_dielectric_constant": 15.485, "hse06_gap_between_levels_at_gamma_ev": 0.495, "failures": [], "structure_relaxed_by_dft": {"cubic_cell_side_angstrom": 15.333, "positions_angstrom": {"Ga": [[1.288, 3.693, 15.327], [3.581, 1.717, 6.919], [8.661, 13.03, 3.335], [5.482, 7.887, 1.507], [14.278, 10.416, 6.98], [13.785, 8.009, 4.101], [10.728, 3.584, 7.791], [14.56, 5.709, 12.802], [0.545, 11.663, 3.649], [6.65, 15.013, 5.975], [10.096, 13.208, 9.647], [3.537, 11.027, 1.475], [8.354, 6.449, 9.636], [10.498, 6.237, 1.982], [9.827, 6.316, 6.068], [13.675, 4.072, 2.751], [14.121, 14.586, 11.119], [1.437, 7.773, 2.9], [6.386, 3.892, 7.377], [5.166, 6.628, 11.095], [12.285, 6.404, 9.215], [0.18, 2.05, 8.288]], "Te": [[8.547, 7.966, 7.591], [2.31, 3.462, 8.366], [7.59, 3.16, 14.746], [4.397, 2.547, 4.554], [7.002, 12.58, 7.07], [14.341, 8.293, 13.314], [12.049, 8.906, 9.735], [0.567, 6.851, 5.253], [1.65, 4.776, 13.033], [0.643, 3.899, 4.119], [4.515, 13.172, 10.035], [14.917, 9.631, 2.229], [11.414, 14.228, 13.578], [0.799, 1.244, 2.62], [9.137, 1.258, 12.051], [14.248, 1.828, 6.018], [12.283, 5.492, 6.722], [14.686, 5.622, 10.107], [10.236, 10.046, 12.834], [9.555, 7.718, 3.867], [6.643, 6.555, 4.6], [2.763, 1.647, 0.676], [10.719, 10.939, 0.198], [0.774, 11.583, 11.459], [6.911, 10.542, 10.063], [12.896, 1.29, 12.151], [12.425, 14.338, 2.898], [5.994, 1.309, 7.986], [11.078, 11.981, 3.214], [8.703, 3.868, 6.072], [14.742, 9.196, 9.27], [1.678, 7.909, 14.357], [3.78, 9.022, 3.192], [1.307, 10.31, 5.789], [12.297, 9.27, 5.734], [8.407, 12.431, 11.55], [2.224, 13.075, 2.299], [7.722, 1.741, 1.989], [13.079, 12.244, 14.668], [12.641, 4.452, 14.001], [7.436, 9.705, 1.71], [12.591, 12.575, 10.293], [13.418, 12.923, 7.376], [6.466, 4.598, 9.944], [7.049, 11.169, 4.265], [7.346, 8.153, 11.528], [10.201, 0.147, 0.495], [6.684, 15.253, 12.388], [4.274, 9.11, 8.226], [13.141, 6.527, 1.965], [9.779, 12.35, 7.209], [4.046, 13.716, 13.938], [3.527, 11.548, 12.342], [13.583, 3.025, 9.871], [4.679, 8.201, 14.304], [4.516, 5.188, 6.002], [5.366, 2.221, 13.471], [3.0, 7.821, 10.337], [5.965, 15.032, 1.221], [8.799, 0.029, 4.544], [4.554, 14.826, 4.352], [8.201, 13.42, 0.587], [9.412, 0.42, 9.376], [10.396, 4.828, 10.222], [14.472, 13.631, 4.685], [3.073, 11.629, 7.833], [5.339, 5.635, 13.546], [1.789, 10.645, 14.862], [2.083, 5.334, 1.995], [9.293, 6.837, 15.082], [2.574, 14.686, 6.303], [5.782, 11.437, 0.103], [11.764, 2.812, 3.954], [11.771, 1.151, 7.722], [10.268, 3.663, 1.764], [11.317, 7.496, 13.285], [2.972, 0.094, 10.503], [0.61, 14.821, 9.114], [0.233, 13.707, 13.13], [14.164, 2.745, 0.471], [6.341, 5.526, 2.051]]}}, "notes_on_the_results": {"why_null": "Values of youngs_modulus_gpa, bulk_modulus_gpa and shear_modulus_gpa that aren't known to be sound are left out."}, "run_times": ["melt and quench on a learned NEP in LAMMPS, and an anneal on PET-MAD-S 1.6, of which only 4 hot melts are used here, 6 runs (97 to 104 atoms): 802 to 1,197 s each on 4 vCPUs (AMD EPYC).", "r²SCAN+rVV10 dynamics in the DFT code, for one of a quench's four stages, 16 runs (97 to 104 atoms): 160 to 202 s each on one H100.", "r²SCAN+rVV10 relaxation, 4 runs (97 to 104 atoms): 118 to 466 s each on 8 vCPUs (AMD EPYC, Intel Xeon).", "r²SCAN optical spectrum and HSE06 levels in the DFT code, 4 runs (97 to 104 atoms): 131 to 295 s each on 16 vCPUs (AMD EPYC, Intel Xeon).", "r²SCAN+rVV10 elastic constants in the DFT code, with the ions' moves proposed by the learned potential PET-MAD-S 1.6, 4 runs (97 to 104 atoms): 211 to 283 s each on 16 vCPUs (AMD EPYC, Intel Xeon).", "r²SCAN response to a field in the DFT code, 3 runs (97 to 104 atoms): 24 to 29 s each on one H100.", "r²SCAN+rVV10 force constants in the DFT code, along moves proposed by the learned potential PET-MAD-S 1.6, 3 runs (97 to 104 atoms): 123 to 371 s each on 16 vCPUs (AMD EPYC, Intel Xeon)."]}